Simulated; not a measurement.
{"formula": "KAlP2S7", "space_group": "C2", "property": "spin–orbit splittings at the band edges", "method": {"name": "r²SCAN with spin–orbit coupling", "program": "our DFT code", "known_error": "In our tests on 11 semiconductors with no atom heavier than tellurium, r²SCAN's split-off energies were typically 5% under the measured ones (in Carrier and Wei, arXiv:cond-mat/0403409), while its gaps are usually too narrow, and its spin splittings have had only one test against measurement (Sakano et al., arXiv:1205.3005)."}, "notes": ["The bands, and so the gap, were made self-consistent with spin–orbit coupling, with no atom moved.", "Coordinates of k are in the reciprocal axes of the conventional cell.", "The remaining notes are on the crystal's structure and ground state.", "The gap in r²SCAN is typically 20 to 30% too narrow, by our tests."], "values": {"r²SCAN_gap_without_the_coupling_eV": 2.95, "r²SCAN_gap_with_the_coupling_eV": 2.94, "valence_top_at": "near k = (0, 0.29, 0)", "conduction_bottom_at": "Γ", "valence_spin_splitting_meV": 4, "conduction_spin_splitting_meV": 0, "conduction_spin_splitting_coefficient_α_eV_Å": "under 0.05"}, "structure": {"cell": {"a": 8.559, "b": 9.685, "c": 6.43, "beta": 97.01}, "sites": [["K", "2a", 0, 0, 0], ["Al", "2b", 0, 0.602, 0.5], ["P", "4c", 0.2029, 0.2561, 0.5758], ["S", "2b", 0, 0.1276, 0.5], ["S", "4c", 0.147, 0.4299, 0.7236], ["S", "4c", 0.1631, 0.6298, 0.2235], ["S", "4c", 0.1805, 0.7733, 0.6773]], "relaxed_in": "r²SCAN", "starting_structure": "a calculated one from the Open Quantum Materials Database"}, "ground_state": {"method": "r²SCAN", "program": "our DFT code", "energy_above_hull_meV_per_atom": 0, "magnetic_order": "none"}, "repeats": [{"of": "a study of the band edges with spin–orbit coupling", "report": ["VASP calculated the crystal again in r²SCAN with spin–orbit coupling, self-consistently and with no atom moved. VASP's levels were taken at the k-points of our DFT code's edges. The bands without the coupling are our DFT code's, and so is the finding of which levels have opposed spins.", "Band gap with the coupling: 2.94 eV, indirect, from a point near k = (0, 0.29, 0) to Γ. At the conduction edge's k-point the direct gap is only 17 meV wider. Here k is in the reciprocal axes of the conventional cell.", "Without the coupling, neither edge is a threefold level that lies clear of the other bands, so no split-off energy is given.", "Spins at the valence edge: the band's two branches lie 3.6 meV apart. The edge lies 0.189 Å⁻¹ from Γ, where time reversal makes them meet, and 17 meV higher than the band there. That is more than the splitting, so the edge has been moved by something else, and no linear coefficient describes it.", "Spins at the conduction edge: the band's two branches lie within 1 meV of each other. Near Γ they have no splitting that is linear in k, or one with a coefficient under 0.05 eV Å. The fit gives about 0.025, which is too small for this tool to resolve."]}], "notes_on_the_results": {"notes": ["Without the coupling, neither edge is a threefold level that lies clear of the other bands, so no split-off energy is given.", "Spins at the valence edge: the band's two branches lie 3.6 meV apart. The edge lies 0.189 Å⁻¹ from Γ, where time reversal makes them meet, and 17 meV higher than the band there. That is more than the splitting, so the edge has been moved by something else, and no linear coefficient describes it.", "Spins at the conduction edge: the band's two branches lie within 1 meV of each other. Near Γ they have no splitting that is linear in k, or one with a coefficient under 0.05 eV Å. The fit gives about 0.021, which is too small to be resolved here."]}, "run_times": {"this_property": ["Our DFT code, r²SCAN+SOC single point with band energies (11 atoms, 36 k-points, with a search for the band edges over many further k-points): 23 s on 16 vCPUs (Intel Xeon)."]}}